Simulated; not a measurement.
{"reaction": "Ir(MeCp)(chd) → Ir(chd) + MeCp", "what": "Loss of MeCp from (1,3-cyclohexadiene)(methylcyclopentadienyl)iridium as a radical, in the gas", "ligands": {"MeCp": "methylcyclopentadienyl", "chd": "1,3-cyclohexadiene"}, "about": "Each species is calculated as one uncharged molecule in vacuum, in its lowest form found, whatever its form in a real solid, liquid or vapour. Molecules are chosen to fill series, and some have never been made.", "series": ["Loss of MeCp from M(MeCp)(chd) as a radical, in the gas", "Loss of X from Ir(chd)X as a radical, in the gas", "Loss of MeCp from Ir(MeCp)Z (Z neutral) as a radical, in the gas"], "method": {"program": "The DFT code, in Gaussian basis sets, with all electrons and scalar relativity (X2C).", "structures": "Shapes, conformers and spins were searched with the learned potential OrbMol-v2. The lowest few of each spin were then relaxed in PBE0-D3(BJ), which also gave the harmonic vibrations. That used x2c-TZVPPall on C and H, and the energies' basis on other atoms.", "energies": "Single points on those structures, each with a search for lower electronic states, in x2c-TZVPPall (quadruple zeta from K on) with added diffuse functions, and with no counterpoise correction. Open shells are unrestricted, and so is a singlet where that lowers it. Each species has the spin that is lowest in ωB97M-V, which is the main method. ωB97M(2) is a double hybrid. Its second-order term can fail badly for a partly filled d shell, above all in the first row.", "CCSD(T)": "On restricted Hartree–Fock orbitals, in x2c-TZVPPall, plus MP2's change on going to x2c-QZVPPall with added diffuse functions. Hf to Hg instead have cc-pwCVTZ-PP and cc-pwCVQZ-PP, with core potentials. The valence is correlated, with any shells just under it, and the rest is frozen. It isn't extrapolated to a complete basis.", "thermal_terms": "An ideal gas at 1 bar, of rigid rotors with PBE0-D3(BJ)'s unscaled harmonic vibrations. The entropy of modes under about 100 cm⁻¹ is damped by Grimme's formula. Only one conformer counts, so entropies and free energies of floppy molecules are rough. All the methods share these terms, and the spin–orbit shift.", "charges_and_bond_orders": "Intrinsic charges and spin populations come from the DFT code's own form of intrinsic atomic orbitals, and bond orders are Wiberg–Mayer indices in similar orbitals.", "spin_orbit_coupling": "Its shift is that of self-consistent two-component PBE0, in a triple-zeta basis with spin–orbit core potentials on heavy atoms. A light degenerate radical has its first-order lowering instead, and a free F, Cl or Br atom has its hydride's shift plus that lowering (an atom's from the DFT code's built-in PBE atom)."}, "check_against_measurements": "This reaction counts as unchecked, as the check had too few cases like it. On 30 measured transition metals' bond enthalpies (nearly all to F, Cl or methyl, and none of them to Zr or Hf), ωB97M-V is off by a mean of 18 kJ/mol (4.8%), and passes the marks that were set beforehand.", "check_of_the_search": "Of 139 random reactions that were searched again, with 2.5 times the effort and other random starts, 0 of 263 species and 2 of 32 saddles came out over 4 kJ/mol lower. The largest fall in a barrier was 41 kJ/mol (13%). The reaction enthalpies moved by a mean of 0.1 kJ/mol (0.04%). That leaves out 1 whose repeat hadn't ended.", "products_less_reactants": {"enthalpy_at_298_K_kJ_per_mol": {"ωB97M-V": 528.4, "PBE0-D3(BJ)": 514.8, "r²SCAN-D4": 489.1, "ωB97M(2)": 556.4, "CCSD(T)": 524.6}, "agreement": "The 5 values agree on its sign. They span 67 kJ/mol, or 13% of ωB97M-V's.", "its_parts_kJ_per_mol": {"ωB97M-V electronic energy": 551.8, "spin–orbit shift": -9.4, "PBE0-D3(BJ) zero-point energy": -17.2, "heating to 298 K": 3.2}, "PBE0-D3(BJ)_entropy_at_298_K_J_per_mol_K": 219, "ωB97M-V_Gibbs_energy_at_1_bar_kJ_per_mol": {"298 K": 463, "500 K": 418, "700 K": 373}, "D3(BJ)_dispersion's_part_of_PBE0's_value_kJ_per_mol": 22.4}, "the_broken_bond_in_PBE0-D3(BJ)": {"ligand": "MeCp", "binds": "by 5 of its 5 possible donor atoms", "distances_Å": {"Ir–C": [2.173, 2.184, 2.195, 2.249, 2.252]}, "sum_of_those_bonds'_orders": 1.39, "ligand's_intrinsic_charge_e": -0.36, "ligand's_Bader_charge_e": -0.23, "electronic_energy_to_part_the_unrelaxed_fragments_kJ_per_mol": 576, "their_relaxation_afterwards_kJ_per_mol": {"the rest": -16, "the ligand": -21}}, "ceilings_on_the_rate": {"method": "A rough ceiling, as no path was searched: the equilibrium constant, times the rate at which the two products would rejoin if every collision of hard spheres 5 Å across did so, and at most kT/h. A barrier to rejoining, a change of spin or the need to line up makes the real rate lower, perhaps by powers of ten. It's the forward rate alone, in the high-pressure limit, so a small molecule at a reactor's pressure can be far slower, and a surface far faster. The rates aren't checked against measurements, and an error of 10 kJ/mol changes one 8-fold at 300 °C. The methods share their entropies, whose error can be tenfold too, and isn't in the spread.", "200 °C": {"log10_of_the_rate_per_s": {"ωB97M-V": -37.1, "PBE0-D3(BJ)": -35.6, "r²SCAN-D4": -32.8, "ωB97M(2)": -40.2, "CCSD(T)": -36.7}, "spread_across_methods_in_powers_of_ten": 7.4, "in_ωB97M-V": {"set_by": "the products' parting", "ΔH_kJ_per_mol": 528, "log10_of_the_prefactor_of_exp(−ΔH/RT)_per_s": 21.2}}, "300 °C": {"log10_of_the_rate_per_s": {"ωB97M-V": -26.9, "PBE0-D3(BJ)": -25.7, "r²SCAN-D4": -23.3, "ωB97M(2)": -29.5, "CCSD(T)": -26.6}, "spread_across_methods_in_powers_of_ten": 6.1, "in_ωB97M-V": {"set_by": "the products' parting", "ΔH_kJ_per_mol": 527, "log10_of_the_prefactor_of_exp(−ΔH/RT)_per_s": 21.1}}, "400 °C": {"log10_of_the_rate_per_s": {"ωB97M-V": -19.8, "PBE0-D3(BJ)": -18.7, "r²SCAN-D4": -16.7, "ωB97M(2)": -22.0, "CCSD(T)": -19.5}, "spread_across_methods_in_powers_of_ten": 5.2, "in_ωB97M-V": {"set_by": "the products' parting", "ΔH_kJ_per_mol": 526, "log10_of_the_prefactor_of_exp(−ΔH/RT)_per_s": 21.0}}}, "species": [{"species": "Ir(MeCp)(chd)", "name": "(1,3-cyclohexadiene)(methylcyclopentadienyl)iridium", "formula": "C12H15Ir", "spin": "singlet", "spins_tried": ["singlet", "triplet"], "starts_relaxed": {"by the learned potential": 54, "by DFT, until clearly higher": 6}, "in_PBE0-D3(BJ)": {"bonds_to_the_centre": [{"ligand": "MeCp", "count": 1, "binds": "by 5 of its 5 possible donor atoms", "distances_Å": {"Ir–C": [2.173, 2.184, 2.195, 2.249, 2.252]}, "sum_of_those_bonds'_orders": 1.39, "ligand's_intrinsic_charge_e": -0.36}, {"ligand": "chd", "count": 1, "binds": "by 4 of its 4 possible donor atoms", "distances_Å": {"Ir–C": [2.104, 2.106, 2.119, 2.121]}, "sum_of_those_bonds'_orders": 1.98, "ligand's_intrinsic_charge_e": -0.41}], "angles_degrees": {"MeCp–Ir–chd": [175]}, "centre's_charge_e": {"intrinsic": 0.76, "Bader": 0.54}, "dipole_moment_D": 1.13, "highest_filled_level_eV": -5.67, "orbital_gap_eV": 5.47, "zero_point_energy_kJ_per_mol": 624.0, "entropy_at_298_K_J_per_mol_K": 450, "strongest_harmonic_infrared_bands_[cm⁻¹,km/mol]": [[3015, 30], [3030, 126], [3049, 33], [3089, 36], [3139, 61]], "atoms_Å": "Ir 0.000 0.000 0.000; C -2.000 0.080 1.025; C -1.560 -1.269 0.880; C -2.289 -2.362 0.179; C -0.340 -1.409 1.619; C -0.026 -0.130 2.180; C -1.060 0.781 1.826; H -2.896 0.493 0.587; H -2.875 -1.972 -0.654; H -2.975 -2.868 0.864; H -1.595 -3.105 -0.213; H 0.216 -2.322 1.754; H 0.836 0.098 2.788; H -1.109 1.822 2.104; C 1.606 -1.302 -2.245; C 2.654 -0.591 -1.389; C 1.988 0.484 -0.559; C 1.057 1.394 -1.172; C 0.080 0.732 -1.971; C 0.244 -0.698 -1.986; H 1.850 -1.231 -3.312; H 1.571 -2.367 -2.007; H 3.441 -0.149 -2.011; H 3.149 -1.298 -0.720; H 2.618 0.914 0.215; H 1.015 2.457 -0.973; H -0.752 1.259 -2.419; H -0.589 -1.258 -2.404"}}, {"species": "Ir(chd)", "name": "(1,3-cyclohexadiene)iridium", "formula": "C6H8Ir", "spin": "doublet", "⟨S²⟩_in_ωB97M-V": 0.764, "spins_tried": ["doublet", "quartet"], "starts_relaxed": {"by the learned potential": 46, "by DFT, until clearly higher": 3}, "in_PBE0-D3(BJ)": {"bonds_to_the_centre": [{"ligand": "chd", "count": 1, "binds": "by 4 of its 4 possible donor atoms", "distances_Å": {"Ir–C": [2.036, 2.036, 2.157, 2.157]}, "sum_of_those_bonds'_orders": 2.56, "ligand's_intrinsic_charge_e": -0.12}], "centre's_charge_e": {"intrinsic": 0.12, "Bader": 0.04}, "centre's_intrinsic_spin_population": 0.87, "dipole_moment_D": 2.04, "highest_filled_level_eV": -4.44, "orbital_gap_eV": 2.54, "zero_point_energy_kJ_per_mol": 325.8, "entropy_at_298_K_J_per_mol_K": 349, "strongest_harmonic_infrared_bands_[cm⁻¹,km/mol]": [[352, 32], [616, 40], [1026, 27], [3028, 24], [3041, 70]], "atoms_Å": "Ir 0.000 0.000 0.000; C 2.596 -0.512 1.221; C 2.865 -0.442 -0.287; C 1.762 0.346 -0.959; C 1.367 1.622 -0.391; C 1.120 1.557 0.987; C 1.315 0.229 1.538; H 3.420 -0.084 1.802; H 2.488 -1.549 1.542; H 3.833 0.022 -0.507; H 2.889 -1.445 -0.718; H 1.746 0.285 -2.046; H 1.106 2.493 -0.979; H 0.655 2.374 1.524; H 0.925 0.068 2.541"}}, {"species": "MeCp", "name": "methylcyclopentadienyl radical", "formula": "C6H7", "smiles": "CC1=CC=C[CH]1", "spin": "doublet", "⟨S²⟩_in_ωB97M-V": 0.765}], "run_times": ["search over shapes, conformers and spins, with the learned potential OrbMol-v2, 3 runs (13 to 28 atoms): 31 to 355 s each on 4 vCPUs (AMD EPYC).", "PBE0-D3(BJ) relaxations and vibrations, in the DFT code (28 atoms): 721 s on 16 vCPUs (AMD EPYC).", "single points in four functionals, with PBE0's charges and bond orders, in the DFT code (28 atoms): 167 s on 16 vCPUs (AMD EPYC).", "PBE0-D3(BJ) relaxations and vibrations, in the DFT code (15 atoms): 421 s on 8 vCPUs (AMD EPYC).", "single points in four functionals, with PBE0's charges and bond orders, in the DFT code (15 atoms): 264 s on 8 vCPUs (AMD EPYC).", "PBE0-D3(BJ) relaxations and vibrations, in the DFT code (13 atoms): 57 s on 4 vCPUs (AMD EPYC).", "single points in four functionals, with PBE0's charges and bond orders, in the DFT code (13 atoms): 67 s on 4 vCPUs (AMD EPYC).", "PBE0 single points without and with spin–orbit coupling, in the DFT code, 2 runs (15 to 28 atoms): 24 to 80 s each on 8 vCPUs (AMD EPYC).", "CCSD(T) in a triple-zeta basis, and MP2 in a quadruple-zeta one, in the DFT code (28 atoms): 76 s on one H200.", "CCSD(T) in a triple-zeta basis, and MP2 in a quadruple-zeta one, in the DFT code, in which at least one calculation stopped for want of memory (15 atoms): 283 s on 16 vCPUs (AMD EPYC).", "CCSD(T) in a triple-zeta basis, and MP2 in a quadruple-zeta one, in the DFT code (15 atoms): 875 s on 32 vCPUs (AMD EPYC).", "PBE0 single points without and with spin–orbit coupling, in the DFT code (13 atoms): 19 s on 4 vCPUs (AMD EPYC).", "CCSD(T) in a triple-zeta basis, and MP2 in a quadruple-zeta one, in the DFT code (13 atoms): 118 s on 16 vCPUs (AMD EPYC).", "PBE0-D3(BJ) single points of the two unrelaxed fragments, in the DFT code (15 atoms): 24 s on 8 vCPUs (AMD EPYC)."]}